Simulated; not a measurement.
{"formula": "La5Y3As8", "space_group": "R-3m", "property": "optical response and colour of a metal", "method": {"name": "r²SCAN+rVV10", "program": "dft", "known_error": "In our tests on 21 metals, its reflectance near 633 nm missed the measured one by 4 percentage points in the median, but by 19 to 28 in copper, TiN and AuAl₂, and in an earlier test by 38 in VN."}, "notes": ["The spectrum is that of independent particles, without local fields or spin–orbit coupling. The free electrons' damping isn't calculated, but taken as 0.1 eV. The transitions between bands are smeared by 0.1 eV, and their lifetimes, which would smooth peaks and dips, are left out.", "A reflectance is a flat surface's at normal incidence, and the colour is that of its mirror reflection in daylight. They and ε are means over polarisations. The film is free-standing and has that mean ε, and the sunlight is AM1.5G. The sphere is far smaller than the wavelength, and a value for a range is a mean over photon energy. The dip is the lowest clear local minimum from 390 to 750 nm, and its place is only rough.", "r²SCAN+rVV10 misplaces the f levels of La, so the transitions from or to them are unreliable."], "caution": "Some of these results are doubtful; see the notes after them.", "structure": {"cell": {"a": 8.542, "c": 20.905}, "sites": [["La", "3a", 0, 0, 0], ["La", "3b", 0, 0, 0.5], ["La", "9d", 0.5, 0, 0.5], ["Y", "9e", 0.5, 0, 0], ["As", "6c", 0, 0, 0.2543], ["As", "18h", 0.1636, 0.8364, 0.5864]], "relaxed_in": "r²SCAN+rVV10", "starting_structure": "a calculated one from the Alexandria database"}, "values": {"unscreened_plasma_energy_of_free_electrons_eV": null, "polarisation_of_plasmon_and_onset": "none, as they are those of the mean ε", "lowest_plasmon_eV": null, "interband_onset_eV": null, "reflectance_percent": {"450 nm": 34, "550 nm": 33, "633 nm": 35, "650 nm": 35}, "permittivity_at_633_nm": {"ε1": 8.2, "ε2": 9.1}, "dip_in_reflectance": {"wavelength_nm": 520, "reflectance_percent": 32}, "interband_ε2": {"0.5 eV": 3.7, "0.75 eV": 9.2, "1 eV": 9.8, "1.25 eV": 9.4, "1.5 eV": 9.5, "2 eV": 8.9, "3 eV": 9.2, "5 eV": 8.6}, "colour_CIELAB": {"L*": 64, "a*": 3, "b*": -1, "C*": 3}, "sunlight_absorbed_by_an_opaque_piece_percent": 64, "daylight_through_a_10_nm_film_percent": 44, "width_of_hyperbolic_range_eV": 0.0, "absorption_of_a_small_sphere_in_water_um2_per_um3": {"400 to 700 nm": 11, "700 to 1350 nm": 4.4}, "mean_interband_ε2_from_800_to_2500_nm": 8.9}, "ground_state": {"method": "r²SCAN+rVV10", "program": "dft", "energy_above_hull_meV_per_atom": 18, "magnetic_order": "none"}, "notes_on_the_results": {"notes": ["In this method it is a semimetal, whose few free carriers depend on how the Fermi level is smeared. Their plasma energy comes out about 0.8 eV, which is too rough to count as a value, and the plasmon gets none either.", "Up to 8 eV, the mean ε₂ of the transitions between bands has local peaks of 10 at 1.7 eV and 11 at 4.2 eV. It is already over 1 at 0.3 eV, the lowest energy that is looked at, so no onset is given.", "The absorption of a small sphere of it in water has no strong, clear peak between 0.5 and 5 eV, but rises to 48 μm² per μm³ by 5 eV. The sphere's plasmon needs ε₁ near −3.5 and a small ε₂.", "The remaining notes are on the crystal's structure and ground state.", "The ground state's bands, in r²SCAN+rVV10, touch or overlap only slightly, and that functional can close a real gap."]}, "run_times": {"this_property": ["r²SCAN+rVV10 single point with independent-particle optics (16 atoms, 5×5×5 k-mesh, 299 bands, k·p interpolation between the k-points): 69 s on 16 vCPUs (AMD EPYC)."]}}